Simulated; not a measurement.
{"formula": "CsSnF3", "space_group": "Pnma", "property": "shifts of the vibrations at Γ with pressure", "method": {"name": "harmonic modes at Γ, from force constants by perturbation theory in r²SCAN, in cells with 2% less and more volume, with the shape and atoms relaxed", "program": "The DFT code, with our own scripts for the modes and their slopes", "known_error": "In our tests on 14 insulators without moments, half of 62 measured slopes, all under 10 cm⁻¹ per GPa, were met within 0.4, and nine in ten within 1.1."}, "notes": ["A Grüneisen parameter is −d ln ν/d ln V, and a slope is that times the frequency over the bulk modulus, both at zero pressure and 0 K.", "Under 50 cm⁻¹ neither a Grüneisen parameter nor a slope counts as a value, since a small error in the forces can change them much.", "In our tests, two codes' Grüneisen parameters differed by up to 0.15 for lines above 170 cm⁻¹, and mostly by up to 0.4 for those from 90 to 150, and none under 90 was compared. For a line near 90 cm⁻¹ that pressure softens fast, they were −5.9 and −4.4.", "Polar modes are taken at their transverse frequencies.", "The values leave out spin–orbit coupling.", "The remaining notes are on the crystal's structure and ground state.", "The gap of a halide in r²SCAN is typically 25 to 35% too narrow, by our tests."], "caution": "Some of these results are doubtful; see the notes after them.", "values": {"highest_mode_slope_cm-1_per_GPa": -1.8, "highest_mode_gruneisen_parameter": -0.05, "least_gruneisen_parameter_of_modes_from_50_cm-1": -0.4, "modes": [{"frequency_cm-1": 17, "symmetry": "B1g", "allowed_in": "Raman", "gruneisen_parameter": null, "slope_cm-1_per_GPa": null, "kinetic_energy_and_motion": "Cs 43%, Sn 40%, F 17%"}, {"frequency_cm-1": 24, "symmetry": "Ag", "allowed_in": "Raman", "gruneisen_parameter": null, "slope_cm-1_per_GPa": null, "kinetic_energy_and_motion": "Cs 44%, Sn 38%, F 18%"}, {"frequency_cm-1": 25, "symmetry": "B1u", "allowed_in": "infrared", "gruneisen_parameter": null, "slope_cm-1_per_GPa": null, "kinetic_energy_and_motion": "Cs 46%, Sn 39%, F 15%"}, {"frequency_cm-1": 33, "symmetry": "B2g", "allowed_in": "Raman", "gruneisen_parameter": null, "slope_cm-1_per_GPa": null, "kinetic_energy_and_motion": "Cs 48%, Sn 37%, F 15%"}, {"frequency_cm-1": 38, "symmetry": "Au", "allowed_in": "neither Raman nor infrared", "gruneisen_parameter": null, "slope_cm-1_per_GPa": null, "kinetic_energy_and_motion": "Cs 55%, Sn 37%"}, {"frequency_cm-1": 43, "symmetry": "B3g", "allowed_in": "Raman", "gruneisen_parameter": null, "slope_cm-1_per_GPa": null, "kinetic_energy_and_motion": "Cs 71%, Sn 23%"}, {"frequency_cm-1": 44, "symmetry": "Ag", "allowed_in": "Raman", "gruneisen_parameter": null, "slope_cm-1_per_GPa": null, "kinetic_energy_and_motion": "Cs 46%, Sn 41%"}, {"frequency_cm-1": 50, "symmetry": "Au", "allowed_in": "neither Raman nor infrared", "gruneisen_parameter": null, "slope_cm-1_per_GPa": null, "kinetic_energy_and_motion": "Sn 47%, F 35%, Cs 18%"}, {"frequency_cm-1": 51, "symmetry": "B3u", "allowed_in": "infrared", "gruneisen_parameter": 1.0, "slope_cm-1_per_GPa": 3.8, "kinetic_energy_and_motion": "Sn 57%, Cs 24%, F 19%"}, {"frequency_cm-1": 52, "symmetry": "B3g", "allowed_in": "Raman", "gruneisen_parameter": 2.1, "slope_cm-1_per_GPa": 7.9, "kinetic_energy_and_motion": "Sn 59%, F 30%"}, {"frequency_cm-1": 54, "symmetry": "B2g", "allowed_in": "Raman", "gruneisen_parameter": 2.2, "slope_cm-1_per_GPa": 8.5, "kinetic_energy_and_motion": "Sn 60%, Cs 23%, F 17%"}, {"frequency_cm-1": 61, "symmetry": "B3u", "allowed_in": "infrared", "gruneisen_parameter": 2.1, "slope_cm-1_per_GPa": 9.2, "kinetic_energy_and_motion": "Cs 72%"}, {"frequency_cm-1": 61, "symmetry": "B2u", "allowed_in": "infrared", "gruneisen_parameter": 2.6, "slope_cm-1_per_GPa": 11.6, "kinetic_energy_and_motion": "Sn 58%, Cs 25%, F 17%; stretches Sn–F"}, {"frequency_cm-1": 65, "symmetry": "Au", "allowed_in": "neither Raman nor infrared", "gruneisen_parameter": 2.4, "slope_cm-1_per_GPa": 11.3, "kinetic_energy_and_motion": "F 62%, Cs 25%; stretches Sn–F"}, {"frequency_cm-1": 66, "symmetry": "B1u", "allowed_in": "infrared", "gruneisen_parameter": 1.8, "slope_cm-1_per_GPa": 8.5, "kinetic_energy_and_motion": "Cs 46%, Sn 37%, F 17%"}, {"frequency_cm-1": 67, "symmetry": "B1g", "allowed_in": "Raman", "gruneisen_parameter": 2.2, "slope_cm-1_per_GPa": 10.7, "kinetic_energy_and_motion": "Sn 53%, Cs 46%"}, {"frequency_cm-1": 69, "symmetry": "B2g", "allowed_in": "Raman", "gruneisen_parameter": 1.3, "slope_cm-1_per_GPa": 6.5, "kinetic_energy_and_motion": "Cs 71%, Sn 25%"}, {"frequency_cm-1": 71, "symmetry": "Ag", "allowed_in": "Raman", "gruneisen_parameter": 2.3, "slope_cm-1_per_GPa": 11.7, "kinetic_energy_and_motion": "Cs 34%, Sn 34%, F 32%"}, {"frequency_cm-1": 76, "symmetry": "B2u", "allowed_in": "infrared", "gruneisen_parameter": 1.9, "slope_cm-1_per_GPa": 10.1, "kinetic_energy_and_motion": "F 68%, Cs 32%; stretches Sn–F"}, {"frequency_cm-1": 76, "symmetry": "B3g", "allowed_in": "Raman", "gruneisen_parameter": 2.2, "slope_cm-1_per_GPa": 12.0, "kinetic_energy_and_motion": "F 68%, Cs 16%, Sn 15%; stretches Sn–F"}, {"frequency_cm-1": 82, "symmetry": "B1g", "allowed_in": "Raman", "gruneisen_parameter": 2.1, "slope_cm-1_per_GPa": 12.3, "kinetic_energy_and_motion": "F 85%; stretches Sn–F"}, {"frequency_cm-1": 83, "symmetry": "B3u", "allowed_in": "infrared", "gruneisen_parameter": 2.1, "slope_cm-1_per_GPa": 12.9, "kinetic_energy_and_motion": "Cs 52%, Sn 24%, F 23%"}, {"frequency_cm-1": 86, "symmetry": "Ag", "allowed_in": "Raman", "gruneisen_parameter": 1.8, "slope_cm-1_per_GPa": 11.0, "kinetic_energy_and_motion": "Cs 63%, Sn 21%, F 16%"}, {"frequency_cm-1": 86, "symmetry": "B1u", "allowed_in": "infrared", "gruneisen_parameter": 2.5, "slope_cm-1_per_GPa": 15.3, "kinetic_energy_and_motion": "Cs 44%, Sn 28%, F 28%"}, {"frequency_cm-1": 89, "symmetry": "B2g", "allowed_in": "Raman", "gruneisen_parameter": 1.7, "slope_cm-1_per_GPa": 10.9, "kinetic_energy_and_motion": "Cs 37%, F 33%, Sn 29%"}, {"frequency_cm-1": 98, "symmetry": "Ag", "allowed_in": "Raman", "gruneisen_parameter": 1.1, "slope_cm-1_per_GPa": 8.0, "kinetic_energy_and_motion": "F 82%"}, {"frequency_cm-1": 107, "symmetry": "B3u", "allowed_in": "infrared", "gruneisen_parameter": 0.9, "slope_cm-1_per_GPa": 7.3, "kinetic_energy_and_motion": "F 89%"}, {"frequency_cm-1": 111, "symmetry": "B1u", "allowed_in": "infrared", "gruneisen_parameter": 1.6, "slope_cm-1_per_GPa": 13.1, "kinetic_energy_and_motion": "F 76%, Cs 21%"}, {"frequency_cm-1": 114, "symmetry": "B2g", "allowed_in": "Raman", "gruneisen_parameter": 1.3, "slope_cm-1_per_GPa": 10.9, "kinetic_energy_and_motion": "F 79%, Cs 18%"}, {"frequency_cm-1": 127, "symmetry": "B2g", "allowed_in": "Raman", "gruneisen_parameter": -0.4, "slope_cm-1_per_GPa": -3.9, "kinetic_energy_and_motion": "F 94%"}, {"frequency_cm-1": 128, "symmetry": "Ag", "allowed_in": "Raman", "gruneisen_parameter": -0.3, "slope_cm-1_per_GPa": -3.0, "kinetic_energy_and_motion": "F 86%"}, {"frequency_cm-1": 133, "symmetry": "B1u", "allowed_in": "infrared", "gruneisen_parameter": 0.0, "slope_cm-1_per_GPa": 0.1, "kinetic_energy_and_motion": "F 91%"}, {"frequency_cm-1": 139, "symmetry": "B3u", "allowed_in": "infrared", "gruneisen_parameter": 0.2, "slope_cm-1_per_GPa": 1.9, "kinetic_energy_and_motion": "F 87%"}, {"frequency_cm-1": 157, "symmetry": "Au", "allowed_in": "neither Raman nor infrared", "gruneisen_parameter": -0.2, "slope_cm-1_per_GPa": -2.5, "kinetic_energy_and_motion": "F 96%"}, {"frequency_cm-1": 158, "symmetry": "B3g", "allowed_in": "Raman", "gruneisen_parameter": -0.3, "slope_cm-1_per_GPa": -3.6, "kinetic_energy_and_motion": "F 96%"}, {"frequency_cm-1": 159, "symmetry": "B2u", "allowed_in": "infrared", "gruneisen_parameter": -0.2, "slope_cm-1_per_GPa": -2.6, "kinetic_energy_and_motion": "F 98%"}, {"frequency_cm-1": 160, "symmetry": "B1g", "allowed_in": "Raman", "gruneisen_parameter": -0.4, "slope_cm-1_per_GPa": -4.4, "kinetic_energy_and_motion": "F 98%"}, {"frequency_cm-1": 182, "symmetry": "Ag", "allowed_in": "Raman", "gruneisen_parameter": 0.65, "slope_cm-1_per_GPa": 8.6, "kinetic_energy_and_motion": "F 97%"}, {"frequency_cm-1": 182, "symmetry": "B3u", "allowed_in": "infrared", "gruneisen_parameter": 0.77, "slope_cm-1_per_GPa": 10.2, "kinetic_energy_and_motion": "F 97%"}, {"frequency_cm-1": 189, "symmetry": "B2g", "allowed_in": "Raman", "gruneisen_parameter": 0.68, "slope_cm-1_per_GPa": 9.2, "kinetic_energy_and_motion": "F 98%"}, {"frequency_cm-1": 190, "symmetry": "B1u", "allowed_in": "infrared", "gruneisen_parameter": 0.61, "slope_cm-1_per_GPa": 8.5, "kinetic_energy_and_motion": "F 96%"}, {"frequency_cm-1": 231, "symmetry": "B2u", "allowed_in": "infrared", "gruneisen_parameter": 0.04, "slope_cm-1_per_GPa": 0.7, "kinetic_energy_and_motion": "F 99%; stretches Sn–F"}, {"frequency_cm-1": 232, "symmetry": "B1g", "allowed_in": "Raman", "gruneisen_parameter": -0.01, "slope_cm-1_per_GPa": -0.2, "kinetic_energy_and_motion": "F 99%; stretches Sn–F"}, {"frequency_cm-1": 234, "symmetry": "Au", "allowed_in": "neither Raman nor infrared", "gruneisen_parameter": 0.05, "slope_cm-1_per_GPa": 0.8, "kinetic_energy_and_motion": "F 99%; stretches Sn–F"}, {"frequency_cm-1": 234, "symmetry": "B3g", "allowed_in": "Raman", "gruneisen_parameter": -0.01, "slope_cm-1_per_GPa": -0.2, "kinetic_energy_and_motion": "F 99%; stretches Sn–F"}, {"frequency_cm-1": 235, "symmetry": "Ag", "allowed_in": "Raman", "gruneisen_parameter": 0.27, "slope_cm-1_per_GPa": 4.6, "kinetic_energy_and_motion": "F 84%, Sn 16%"}, {"frequency_cm-1": 241, "symmetry": "B3u", "allowed_in": "infrared", "gruneisen_parameter": 0.27, "slope_cm-1_per_GPa": 4.7, "kinetic_energy_and_motion": "F 82%, Sn 17%"}, {"frequency_cm-1": 244, "symmetry": "B2g", "allowed_in": "Raman", "gruneisen_parameter": 0.32, "slope_cm-1_per_GPa": 5.7, "kinetic_energy_and_motion": "F 87%"}, {"frequency_cm-1": 246, "symmetry": "B1u", "allowed_in": "infrared", "gruneisen_parameter": 0.29, "slope_cm-1_per_GPa": 5.2, "kinetic_energy_and_motion": "F 86%"}, {"frequency_cm-1": 405, "symmetry": "B1u", "allowed_in": "infrared", "gruneisen_parameter": -0.28, "slope_cm-1_per_GPa": -8.1, "kinetic_energy_and_motion": "F 87%; stretches Sn–F"}, {"frequency_cm-1": 424, "symmetry": "Ag", "allowed_in": "Raman", "gruneisen_parameter": -0.16, "slope_cm-1_per_GPa": -5.0, "kinetic_energy_and_motion": "F 86%; stretches Sn–F"}, {"frequency_cm-1": 427, "symmetry": "B3u", "allowed_in": "infrared", "gruneisen_parameter": -0.21, "slope_cm-1_per_GPa": -6.6, "kinetic_energy_and_motion": "F 85%; stretches Sn–F"}, {"frequency_cm-1": 445, "symmetry": "B2g", "allowed_in": "Raman", "gruneisen_parameter": -0.14, "slope_cm-1_per_GPa": -4.5, "kinetic_energy_and_motion": "F 87%; stretches Sn–F"}, {"frequency_cm-1": 454, "symmetry": "B3u", "allowed_in": "infrared", "gruneisen_parameter": 0.11, "slope_cm-1_per_GPa": 3.6, "kinetic_energy_and_motion": "F 86%; stretches Sn–F"}, {"frequency_cm-1": 458, "symmetry": "Ag", "allowed_in": "Raman", "gruneisen_parameter": -0.15, "slope_cm-1_per_GPa": -4.9, "kinetic_energy_and_motion": "F 85%; stretches Sn–F"}, {"frequency_cm-1": 464, "symmetry": "B1u", "allowed_in": "infrared", "gruneisen_parameter": 0.07, "slope_cm-1_per_GPa": 2.3, "kinetic_energy_and_motion": "F 85%; stretches Sn–F"}, {"frequency_cm-1": 485, "symmetry": "B2g", "allowed_in": "Raman", "gruneisen_parameter": -0.05, "slope_cm-1_per_GPa": -1.8, "kinetic_energy_and_motion": "F 85%; stretches Sn–F"}], "bulk_modulus_GPa": 14, "percent_change_of_axes_for_1_percent_of_volume": {"a": 0.7, "b": -0.01, "c": 0.31}}, "structure": {"cell": {"a": 6.824, "b": 4.467, "c": 14.676}, "sites": [["Cs", "4c", 0.0408, 0.25, 0.1453], ["Sn", "4c", 0.451, 0.25, 0.8873], ["F", "4c", 0.0965, 0.25, 0.3663], ["F", "4c", 0.1879, 0.25, 0.9522], ["F", "4c", 0.2936, 0.25, 0.7688]], "relaxed_in": "r²SCAN", "starting_structure": "a measured one from the Crystallography Open Database"}, "ground_state": {"method": "r²SCAN", "program": "dft", "energy_above_hull_meV_per_atom": 10, "magnetic_order": "none"}, "notes_on_the_results": {"notes": ["The lowest frequency is too near zero to tell whether the crystal would distort, since for such a vibration a real one under 20 cm⁻¹ can't be told from an imaginary one.", "A separate calculation of its harmonic spectrum, by frozen waves, found no imaginary mode at its own wavevectors.", "The remaining notes are on the crystal's structure and ground state.", "The crystal's relaxation began in space group P2_1/c with 20 atoms in the primitive cell, and ended within 0.03 Å of the higher symmetry of space group Pnma."]}, "run_times": {"this_property": ["r²SCAN relaxation in a fixed cell, 9 runs (20 atoms, 84 k-points): from 12 s (1 step) to 34 s (6 steps) on 16 vCPUs (AMD EPYC), summing to 3.2 min.", "r²SCAN DFPT Γ-point phonons with their ground state, 3 runs (20 atoms, 24 k-points): 54 to 69 s each on 16 vCPUs (Intel Xeon), summing to 3.0 min.", "Together these used 1.7 vCPU-hours."]}}